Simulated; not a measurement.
{"formula": "HAs2PO6", "space_group": "P2_1/c", "property": "orbital make-up of the electronic states", "method": {"name": "r²SCAN+rVV10, with Löwdin's projections of the states", "program": "our DFT code", "known_error": "In our tests on 61 crystals, our DFT code and VASP agreed within 0.05 eV on a centre and 1 point on a share nine times in ten, but another choice of orbitals often changes a share by 10 to 60% of itself, and typically moves a centre by 0.1 eV, or by 0.3 for an early metal's d and 0.7 for a metal's p."}, "notes": ["Our DFT code projects the states on free atoms' orbitals, made orthogonal by Löwdin's method, and our own script averages over energy, so counts and shares are approximate.", "A shell's centre is the mean energy of the middle 80% of its filled states, over all its element's atoms, and its marks are the means around their 10% and 90% points. Its count includes its share of the bonds, so a formally empty shell has one too.", "What a shell has below the lowest energy that is counted, as in the 2s bands of N, O and F, is left out, so its count can be short.", "Energies are from the valence-band top, and states are counted down to −12 eV, or −17 for As 4s. A shell may have gaps between its marks, so its centre is a mean and needn't be a level. Weight in a distant band can pull a mark far out, and the centre too.", "The shares of the highest filled and the lowest empty state are means over any states that are degenerate with them. Those within 0.3 eV can differ, since a flatter band nearby can outweigh that state.", "The rest of the states lies in shells that aren't named, such as most elements' outer s, or in no orbital, as between the atoms.", "The remaining notes are on the crystal's structure and ground state.", "The gap in r²SCAN+rVV10 is typically 20 to 30% too narrow, by our tests."], "caution": "The crystal's structure or ground state is in some doubt; see the notes after the results.", "structure": {"cell": {"a": 4.91, "b": 9.443, "c": 12.59, "beta": 113.31}, "sites": [["H", "4e", 0.1471, 0.1139, 0.263], ["As", "4e", 0.0977, 0.0576, 0.8738], ["As", "4e", 0.2323, 0.0441, 0.6486], ["P", "4e", 0.2868, 0.7549, 0.364], ["O", "4e", -0.1432, 0.1277, 0.587], ["O", "4e", -0.1255, 0.2318, 0.2642], ["O", "4e", 0.2139, 0.4711, 0.7347], ["O", "4e", 0.3022, 0.6179, 0.4338], ["O", "4e", 0.3222, 0.0927, 0.7938], ["O", "4e", 0.6159, 0.7997, 0.3965]], "relaxed_in": "r²SCAN+rVV10", "starting_structure": "a calculated one from the Materials Project"}, "values": {"filled_shells": {"H 1s": {"electrons_per_atom": 0.3, "centre_eV": -6.38, "lower_mark_eV": -9.2, "upper_mark_eV": -2.8}, "As 4s": {"electrons_per_atom": 1.5, "centre_eV": -6.92, "lower_mark_eV": -11.4, "upper_mark_eV": -0.6}, "As 4p": {"electrons_per_atom": 1.7, "centre_eV": -3.96, "lower_mark_eV": -7.5, "upper_mark_eV": -0.6}, "P 3p": {"electrons_per_atom": 1.1, "centre_eV": -5.64, "lower_mark_eV": -8.8, "upper_mark_eV": -2.7}, "O 2p": {"electrons_per_atom": 5.0, "centre_eV": -3.35, "lower_mark_eV": -7.8, "upper_mark_eV": -0.9}}, "shares_within_0.3_eV_of_the_valence_band_top_percent": {"O 2p": 56, "As 4p": 23, "As 4s": 18, "P 3p": 1, "the rest": 2}, "shares_within_0.3_eV_of_the_conduction_band_bottom_percent": {"As 4p": 68, "O 2p": 8, "P 3p": 2, "As 4s": 1, "H 1s": 1, "the rest": 20}, "shares_of_the_highest_filled_state_percent": {"O 2p": 52, "As 4p": 26, "As 4s": 19, "the rest": 1}, "shares_of_the_lowest_empty_state_percent": {"As 4p": 68, "O 2p": 7, "P 3p": 2, "H 1s": 1, "As 4s": 1, "the rest": 21}}, "ground_state": {"method": "r²SCAN+rVV10", "program": "our DFT code", "energy_above_hull_meV_per_atom": 49, "magnetic_order": "none"}, "notes_on_the_results": {"notes": ["The remaining notes are on the crystal's structure and ground state.", "The crystal's relaxation moved far from the starting structure."]}, "run_times": {"this_property": ["Our DFT code, r²SCAN+rVV10 single point with density of states (40 atoms, 45 k-points, 330-point k-mesh for the density of states): 88 s on 16 vCPUs (AMD EPYC)."]}}